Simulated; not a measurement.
{"formula": "Y12Co6Si", "space_group": "Im-3", "property": "magnetic ordering temperature, exchange couplings and magnons", "method": {"name": "r²SCAN linear response, with a classical Monte Carlo", "program": "The DFT code and UppASD 6.0.2"}, "notes": ["The spins are turned slightly, with all the electrons free to relax, and the energy is mapped on E = −Σ J e·e over pairs of unit vectors, so a positive J favours parallel spins.", "The Curie–Weiss temperature is much rougher than an ordering temperature, and can have the wrong sign where couplings compete.", "A coupling's neighbours are the number of such pairs that an atom of its first site has, on average.", "The remaining notes are on the crystal's structure and ground state.", "r²SCAN puts the magnetic metals Cr, Fe and Co too low in energy beside many of their compounds, so one that has been made can seem unstable, most of all where that element is among its competing phases.", "r²SCAN can give a metal moments that are too large, or that the real one lacks, and can choose the wrong order."], "caution": "Some of these results are doubtful; see the notes after them.", "values": {"curie_temperature_K": 204, "mean_field_temperature_K": 337, "curie_weiss_temperature_K": 337, "model_keeps_the_order": true, "magnon_bandwidth_meV": 342, "mean_spins_by_hirshfeld_partitioning_μB": {"Co": 0.81}, "chief_couplings": [{"pair": "Co–Co", "distance_Å": 2.15, "neighbours": 1, "J_meV": 47.2}, {"pair": "Co–Co", "distance_Å": 3.9, "neighbours": 4, "J_meV": 2.3}, {"pair": "Co–Co", "distance_Å": 6.0, "neighbours": 4, "J_meV": 3.7}, {"pair": "Co–Co", "distance_Å": 6.2, "neighbours": 8, "J_meV": 1.2}, {"pair": "Co–Co", "distance_Å": 7.33, "neighbours": 4, "J_meV": -1.1}, {"pair": "Co–Co", "distance_Å": 9.65, "neighbours": 4, "J_meV": 0.9}, {"pair": "Co–Co", "distance_Å": 9.65, "neighbours": 2, "J_meV": 0.2}]}, "structure": {"cell": {"a": 9.648}, "sites": [["Y", "24g", 0, 0.1926, 0.2995], ["Co", "12e", 0.1116, 0, 0.5], ["Si", "2a", 0, 0, 0]], "relaxed_in": "r²SCAN", "starting_structure": "a calculated one from the Alexandria database"}, "ground_state": {"method": "r²SCAN", "program": "dft", "energy_above_hull_meV_per_atom": 47, "magnetic_order": "ferrimagnetic"}, "notes_on_the_results": {"notes": ["In this calculation it is a metal. The moment on Y (0.35 μB) counts as induced, and not as a spin. Induced moments are by Hirshfeld's partitioning. The spins of Co are given the atoms' own moments, by Hirshfeld's partitioning, since the DFT code's figure for the moment that turns with each is much smaller, or of the other sign. The magnons depend on that choice, and are rough.", "All of one atom's couplings add up to: Co +87.1 meV. The model fades them out between 12 and 24 Å, and each sum is of the faded ones, though the chief couplings are given whole.", "In the model this order is stable against every small turn, so no spiral, canting or other order lies lower.", "Moments this small change their size as they turn, which the model leaves out, so the temperatures may be wrong by a factor of two or more.", "The magnons are from linear spin-wave theory without anisotropy, and the stiffness D of ħω = Dq² is 6550 meV Å². That is an exchange stiffness A of 3.3 pJ/m. The stiffness is for the crystal's own net moment, which is 0.12 times the sum of the model's spins. With the two so far apart, neither stiffness is given as a value. The higher magnons would be broadened by the electrons' spin flips. The model holds these small moments at a fixed size, so its magnons may be far off.", "The response is on a k-mesh of 216 points, with a smearing of 0.1 eV.", "A metal's distant couplings converge slowly. In our test on 142 metals of up to 16 atoms, by the force theorem, a k-mesh 1.5 times as fine, with the couplings faded out by 36 Å, changed the mean-field temperature by a median 1%. It changed those stiffnesses and magnon speeds that we would give as values by a median 3%, and one in ten by over 14%, and it reversed the order's stability against small turns in 9 of the metals."]}, "run_times": {"this_property": ["r²SCAN single point (19 atoms, 32 k-points, spin-polarised, light settings): 21 s on 4 vCPUs (Intel Xeon).", "r²SCAN single point with exchange couplings (19 atoms, 6×6×6 k-mesh, spin-polarised): 20 min on 16 vCPUs (Intel Xeon).", "UppASD, classical Heisenberg Monte Carlo temperature scan with the model's ground state and spin waves (6 spins and 2,331 couplings per cell, supercells of some thousands of spins): 7.5 min on 2 vCPUs (AMD EPYC).", "Together these used 5.6 vCPU-hours."]}}